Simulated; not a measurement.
{"formula": "Sr2RhIr3Sn4", "space_group": "P-4m2", "property": "relaxed structure and formation energy", "method": {"name": "r²SCAN", "program": "our DFT code", "known_error": "On alloys and other crystals with few anions or none in our tests, it missed measured formation enthalpies by 0.05 eV per atom and volumes by 1.5% on average. Its competing phases and elements may have used any of our builds. Put on one zero, their energies agreed within 0.13 meV per atom in nine of ten, but about one magnetic run in fifty ended in another state."}, "notes": ["A learned potential took the relaxation's first steps, and DFT finished it. No distortion of lower symmetry was looked for, except any that an order of spins or orbitals brings, so the crystal may be unstable against one.", "The values with spin–orbit coupling rest on a further run, with no atom moved. All the others leave it out. In our tests on six compounds, our DFT code and VASP differed by 0.01 eV per atom on average in the coupling's effect on the formation energy.", "The hull is built from a list of measured and predicted phases of these elements, in the same method. Most of those were relaxed by a learned potential and then loosely by DFT, which in a few left the potential's cell as it was.", "In our tests the cohesive energies of 22 transition metals missed by 0.4 eV per atom on average, and a compound carries its elements' errors in proportion.", "The states at the Fermi level are averaged over about 0.1 eV.", "A label such as Ir1 counts that element's sites, in the structure's order.", "The formation energy is relative to fcc Sr (ferromagnetic in r²SCAN, unlike the real metal; the moments lower that metal by about 8 meV per Sr atom), fcc Rh, fcc Ir and grey Sn.", "Our list of phases has no other structure of this formula, so none was compared.", "r²SCAN puts grey tin, the reference for Sn, about 0.1 eV per atom too far below white tin, the metal (against the real difference in Mehl et al., arXiv:2010.07168). So a metal's formation energy can be about 0.1 eV too high for each Sn atom, as our fit to measured intermetallics also finds, with a wide scatter. That changes its energy above the hull only where elemental Sn is a competing phase."], "structure": {"cell": {"a": 4.528, "c": 10.85}, "sites": [["Sr", "2g", 0, 0.5, 0.2448], ["Rh", "1a", 0, 0, 0], ["Ir", "1b", 0.5, 0.5, 0], ["Ir", "2g", 0, 0.5, 0.6308], ["Sn", "1c", 0.5, 0.5, 0.5], ["Sn", "1d", 0, 0, 0.5], ["Sn", "2g", 0, 0.5, 0.8745]], "relaxed_in": "r²SCAN", "before_relaxation": {"source": "a calculated one from the Alexandria database", "space_group": "P-4m2", "cell": {"a": 4.587, "c": 10.831}, "sites": [["Sr", "2g", 0, 0.5, 0.244], ["Rh", "1a", 0, 0, 0], ["Ir", "1b", 0.5, 0.5, 0], ["Ir", "2g", 0, 0.5, 0.6298], ["Sn", "1c", 0.5, 0.5, 0.5], ["Sn", "1d", 0, 0, 0.5], ["Sn", "2g", 0, 0.5, 0.8744]]}}, "values": {"formation_energy_eV_per_atom": -0.573, "energy_above_hull_meV_per_atom": 0, "cohesive_energy_eV_per_atom": 4.92, "band_gap_eV": 0.0, "states_at_fermi_level_per_eV_per_atom": 0.49, "unenhanced_sommerfeld_coefficient_mJ_per_K2_per_mol_of_atoms": 1.14, "density_g_per_cm3": 9.92, "volume_Å3_per_atom": 22.25, "magnetic_order": "none", "formation_energy_with_spin_orbit_eV_per_atom": -0.559, "band_gap_with_spin_orbit_eV": 0.0, "states_at_fermi_level_with_spin_orbit_per_eV_per_atom": 0.47, "dimensions_of_bonding": 3, "is_polar": false, "nearest_neighbours_Å": {"Ir–Sn": 2.64, "Rh–Sn": 2.64, "Sr–Sn": 3.45}, "neighbours": {"Sr": "8 Sn (4 at 3.45 and 4 at 3.58 Å), 6 Ir (4 at 3.48 and 2 at 3.49 Å) and 2 Rh at 3.49 Å [1 more Sn at 4.02 Å]", "Rh": "4 Sn at 2.64 Å, 4 Ir at 3.20 Å and 4 Sr at 3.49 Å", "Ir1": "4 Sn at 2.64 Å, 4 Rh at 3.20 Å and 4 Sr at 3.49 Å", "Ir2": "5 Sn (1 at 2.64 and 4 at 2.67 Å) and 4 Sr at 3.48 Å", "Sn1 and Sn2": "4 Ir at 2.67 Å, 4 Sn at 3.20 Å and 4 Sr at 3.58 Å [distorted cuboctahedron]", "Sn3": "2 Rh at 2.64 Å, 3 Ir at 2.64 Å and 4 Sr at 3.45 Å [1 more Sr at 4.02 Å]"}, "lowest_mixture_of_other_formulas": [{"formula": "SrIr2Sn2", "space_group": "P4/nmm", "share_of_atoms": 0.5, "formation_energy_eV_per_atom": -0.524, "structure_is_from": "OQMD"}, {"formula": "SrRhIrSn2", "space_group": "P4/nmm", "share_of_atoms": 0.5, "formation_energy_eV_per_atom": -0.618, "structure_is_from": "OQMD"}], "energy_above_that_mixture_meV_per_atom": -2}, "notes_on_the_results": {"notes": ["The relaxed crystal is itself among the listed phases, one from Alexandria.", "No lower state came from starting with parallel or opposed spins."]}, "run_times": {"relaxation_and_ground_state": ["The learned potential PET-MAD, first guess at the structure, which DFT may not use (10 atoms): 12 s on 4 vCPUs (AMD EPYC).", "Our DFT code, r²SCAN single point, 10 runs: from 13 s (10 atoms, 144 k-points, light settings) to 57 s (20 atoms, 72 k-points, spin-polarised, light settings) on 4 vCPUs (AMD EPYC), summing to 5.1 min.", "Our DFT code, r²SCAN single point (20 atoms, 72 k-points, spin-polarised, light settings): 33 s on 16 vCPUs (AMD EPYC).", "Our DFT code, r²SCAN relaxation (10 atoms, 192 k-points, 5 steps): 12 s on 16 vCPUs (AMD EPYC).", "Our DFT code, r²SCAN single point with band energies (10 atoms, 196 k-points, bands at 121 k-points): 17 s on 16 vCPUs (AMD EPYC).", "Our DFT code, r²SCAN single point with density of states (10 atoms, 147 k-points, 1,176-point k-mesh for the density of states): 17 s on 16 vCPUs (AMD EPYC).", "Our DFT code, r²SCAN+SOC single point with density of states (10 atoms, 147 k-points, 1,176-point k-mesh for the density of states): 49 s on 16 vCPUs (AMD EPYC).", "Together these used 55 vCPU-minutes."]}}